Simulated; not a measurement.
{"material": "amorphous Zr₀.₉Zn₀.₁O₁.₃₈N₀.₃₅ on Si", "family": "amorphous insulators on silicon, germanium and other cubic channels", "design": {"channel": "Si", "host": "Zr", "guest": "Zn", "share": 0.1, "nitrogen": 0.2}, "what": "one cell of amorphous Zr₀.₉Zn₀.₁O₁.₃₈N₀.₃₅", "formula": "Zn4Zr36N14O55", "method": "Quenched from the melt with the learned potential PET-MAD, which also gave the vibrations, and relaxed with its cell in r²SCAN (our DFT code). The gap with vibrations is from one snapshot, so its difference from the gap at rest is noisy. A gap is at Γ. It passes over one filled level for every 20 anions, and up to as many empty ones that are spread over fewer than ten atoms. The optical permittivity is from r²SCAN in VASP.", "check_against_measurements": {"summary": "This method failed its check, against internal photoemission from one group on 12 channels and photoemission from seven groups on silicon. Between channels, a change in the insulator's conduction edge over the channel's valence edge was 0.68 eV off (root mean square), where 0.5 was allowed and predicting no change gives 0.70. A change of insulator was 0.69 eV off for electrons, against 0.64, and 0.87 for holes, against 0.92. Without silica, both were about twice as far off as predicting no change. Against internal photoemission, the conduction edges of insulators other than silica lay 0.5 eV too low on silicon, on average, and 0.5 eV too high on germanium. Barriers for holes were 0.7 eV too high on average, and Al₂O₃'s and HfO₂'s on silicon 0.9 to 2.3 eV too high. Nine of the alloy channels weren't compared, SiGe among them. The channel's gap, which the barrier for electrons subtracts, is unchecked, as are the density, the permittivity and the bonds.", "properties": {}}, "caveats": ["By our own rule, a cell is partly crystallised if its cations' strongest Bragg peak is over half a perfect crystal's. Glassy ones have 0.15 to 0.4 of it, and some lie between.", "The hybrid's gaps of these glasses can miss those of real films by about 2 eV either way. Silica's is 9.9 eV against a measured 8.9 (Afanas'ev and Stesmans, 2000)."], "quench_ps": 13.8, "partly_crystallised": false, "density_g_cm3": 5.257, "optical_permittivity_zz": 5.107, "gap_ev": {"r2scan": 3.278, "hse06": 4.146, "dielectric_dependent_pbe0": 4.458, "dielectric_dependent_pbe0_with_vibrations": 4.224}, "cations": {"Zn": {"anions_around": 4.25, "median_bond_angstrom": 2.009}, "Zr": {"anions_around": 6.139, "median_bond_angstrom": 2.132}}, "largest_force_left_ev_angstrom": 0.055, "structure_from_learned_potential": {"lattice_angstrom": [[11.359, 0.0, 0.0], [0.0, 11.359, 0.0], [0.0, 0.0, 11.359]], "sites_fractional": [["Zr", 0.419, 0.0601, 0.373], ["N", 0.0262, 0.033, 0.1967], ["N", 0.7602, 0.4041, 0.8606], ["Zr", 0.9001, 0.5959, 0.2299], ["O", 0.0401, 0.7617, 0.7844], ["N", 0.7483, 0.6165, 0.6866], ["O", 0.7944, 0.9573, 0.2448], ["O", 0.8361, 0.8981, 0.7468], ["O", 0.3085, 0.2829, 0.8264], ["O", 0.5469, 0.2097, 0.9272], ["Zr", 0.7417, 0.4368, 0.6755], ["O", 0.3536, 0.0192, 0.7559], ["O", 0.8383, 0.212, 0.3326], ["N", 0.2789, 0.282, 0.102], ["O", 0.3859, 0.8779, 0.5453], ["Zn", 0.7901, 0.3449, 0.4331], ["Zr", 0.6829, 0.9249, 0.8385], ["O", 0.5688, 0.3275, 0.1545], ["Zr", 0.9625, 0.422, 0.8629], ["Zr", 0.9117, 0.0422, 0.3434], ["O", 0.4414, 0.6631, 0.6049], ["Zr", 0.4544, 0.8091, 0.7043], ["Zr", 0.25, 0.9722, 0.6164], ["Zr", 0.7571, 0.8478, 0.0843], ["Zr", 0.3977, 0.3542, 0.2041], ["O", 0.7083, 0.264, 0.5658], ["O", 0.1467, 0.8258, 0.5875], ["O", 0.1197, 0.2791, 0.6091], ["Zr", 0.4284, 0.6483, 0.9664], ["Zr", 0.6934, 0.0841, 0.5958], ["O", 0.0665, 0.5149, 0.7455], ["O", 0.1573, 0.832, 0.9925], ["O", 0.9595, 0.6636, 0.3875], ["Zr", 0.4352, 0.1718, 0.7988], ["Zr", 0.2281, 0.957, 0.8949], ["O", 0.5728, 0.5803, 0.043], ["Zr", 0.8367, 0.315, 0.1795], ["O", 0.5656, 0.435, 0.6466], ["N", 0.5348, 0.0606, 0.2182], ["N", 0.7819, 0.4842, 0.1226], ["Zr", 0.0234, 0.4502, 0.5761], ["Zn", 0.7266, 0.2397, 0.8805], ["O", 0.1082, 0.5628, 0.1853], ["O", 0.9022, 0.0951, 0.6085], ["Zn", 0.2727, 0.5253, 0.4687], ["Zr", 0.4551, 0.9179, 0.1342], ["Zr", 0.9716, 0.9196, 0.6256], ["Zr", 0.8633, 0.7169, 0.7844], ["O", 0.1402, 0.7843, 0.2496], ["Zr", 0.2702, 0.6345, 0.2136], ["N", 0.7454, 0.6213, 0.3167], ["O", 0.907, 0.7504, 0.1364], ["Zr", 0.1935, 0.1228, 0.1615], ["Zr", 0.5253, 0.3204, 0.5129], ["Zr", 0.6474, 0.9268, 0.3527], ["O", 0.6226, 0.4015, 0.3766], ["Zr", 0.9503, 0.1169, 0.0248], ["O", 0.6319, 0.7719, 0.4596], ["O", 0.47, 0.6077, 0.2956], ["O", 0.1148, 0.4098, 0.4257], ["O", 0.4539, 0.8756, 0.3297], ["O", 0.1644, 0.2236, 0.3103], ["N", 0.7821, 0.1915, 0.055], ["O", 0.9717, 0.2243, 0.8781], ["O", 0.7137, 0.1002, 0.7836], ["N", 0.572, 0.0614, 0.4586], ["O", 0.3038, 0.0068, 0.2231], ["N", 0.3283, 0.5592, 0.8351], ["O", 0.9054, 0.5847, 0.9105], ["O", 0.1345, 0.605, 0.5557], ["O", 0.3506, 0.5106, 0.081], ["Zr", 0.2681, 0.4073, 0.9464], ["N", 0.7455, 0.7594, 0.9254], ["O", 0.3721, 0.9932, 0.9892], ["Zr", 0.6062, 0.1576, 0.0859], ["Zr", 0.0993, 0.7563, 0.4263], ["O", 0.9001, 0.9487, 0.0103], ["O", 0.5096, 0.779, 0.8715], ["O", 0.2759, 0.0997, 0.497], ["O", 0.636, 0.9791, 0.0063], ["O", 0.0028, 0.2682, 0.1298], ["O", 0.5059, 0.1935, 0.6454], ["O", 0.1024, 0.4227, 0.971], ["O", 0.3621, 0.7473, 0.1012], ["O", 0.9214, 0.3495, 0.6967], ["O", 0.2744, 0.6822, 0.3933], ["O", 0.1346, 0.0778, 0.9905], ["Zr", 0.2385, 0.2781, 0.4717], ["Zr", 0.1099, 0.388, 0.2369], ["O", 0.2811, 0.4586, 0.2923], ["N", 0.8528, 0.4785, 0.5188], ["O", 0.0205, 0.931, 0.4401], ["N", 0.104, 0.0193, 0.7248], ["Zr", 0.7951, 0.6554, 0.499], ["O", 0.4047, 0.2499, 0.3638], ["Zr", 0.0145, 0.1792, 0.7104], ["Zr", 0.4596, 0.7297, 0.4322], ["Zr", 0.7323, 0.5526, 0.9626], ["Zn", 0.4072, 0.4997, 0.6884], ["N", 0.3551, 0.4001, 0.5468], ["O", 0.9432, 0.426, 0.2814], ["O", 0.5899, 0.9285, 0.6888], ["O", 0.7837, 0.9725, 0.4734], ["Zr", 0.0448, 0.8648, 0.1181], ["O", 0.6106, 0.8242, 0.1804], ["O", 0.9162, 0.7531, 0.5863], ["Zr", 0.1691, 0.6733, 0.7232], ["Zr", 0.625, 0.5266, 0.2379], ["O", 0.2834, 0.8132, 0.7697]]}, "structure_after_r2scan": {"lattice_angstrom": [[11.552, 0.199, -0.016], [0.199, 11.155, 0.101], [-0.016, 0.101, 11.333]], "sites_fractional": [["Zr", 0.4148, 0.0552, 0.3766], ["N", 0.0238, 0.0312, 0.1969], ["N", 0.7614, 0.4025, 0.8602], ["Zr", 0.892, 0.5975, 0.2353], ["O", 0.0369, 0.7824, 0.7842], ["N", 0.7483, 0.6197, 0.6887], ["O", 0.7906, 0.9618, 0.2429], ["O", 0.826, 0.8883, 0.7447], ["O", 0.3289, 0.2663, 0.8326], ["O", 0.5504, 0.22, 0.9385], ["Zr", 0.7366, 0.4375, 0.6757], ["O", 0.358, 0.0081, 0.7452], ["O", 0.8435, 0.2127, 0.3356], ["N", 0.2728, 0.2872, 0.108], ["O", 0.3828, 0.8835, 0.5345], ["Zn", 0.7827, 0.3411, 0.4371], ["Zr", 0.6741, 0.9064, 0.8385], ["O", 0.566, 0.3345, 0.1601], ["Zr", 0.9576, 0.4199, 0.8591], ["Zr", 0.9087, 0.037, 0.3441], ["O", 0.4409, 0.6653, 0.604], ["Zr", 0.4498, 0.8139, 0.7012], ["Zr", 0.2453, 0.9741, 0.6137], ["Zr", 0.7613, 0.8513, 0.087], ["Zr", 0.3961, 0.3549, 0.2067], ["O", 0.7064, 0.2578, 0.57], ["O", 0.1489, 0.8234, 0.5911], ["O", 0.1136, 0.288, 0.6054], ["Zr", 0.4243, 0.6478, 0.9645], ["Zr", 0.6874, 0.0757, 0.5981], ["O", 0.0249, 0.5467, 0.7377], ["O", 0.1662, 0.8305, 0.9914], ["O", 0.9631, 0.6576, 0.3915], ["Zr", 0.4542, 0.1487, 0.8101], ["Zr", 0.2318, 0.9599, 0.8917], ["O", 0.5696, 0.5784, 0.0384], ["Zr", 0.85, 0.3161, 0.1814], ["O", 0.5648, 0.4338, 0.6459], ["N", 0.5351, 0.0631, 0.2174], ["N", 0.7781, 0.4847, 0.1286], ["Zr", 0.0147, 0.4617, 0.569], ["Zn", 0.7244, 0.235, 0.8803], ["O", 0.1193, 0.5655, 0.1679], ["O", 0.8991, 0.0882, 0.619], ["Zn", 0.2781, 0.5295, 0.4715], ["Zr", 0.465, 0.9243, 0.1267], ["Zr", 0.973, 0.9118, 0.6395], ["Zr", 0.8735, 0.7045, 0.7857], ["O", 0.1395, 0.7845, 0.2519], ["Zr", 0.272, 0.6412, 0.211], ["N", 0.7424, 0.6243, 0.3198], ["O", 0.9111, 0.7539, 0.1441], ["Zr", 0.1884, 0.1263, 0.1638], ["Zr", 0.5228, 0.3129, 0.516], ["Zr", 0.6469, 0.9272, 0.3507], ["O", 0.6201, 0.4006, 0.3808], ["Zr", 0.9516, 0.1156, 0.0228], ["O", 0.6282, 0.7716, 0.4623], ["O", 0.4695, 0.6079, 0.2947], ["O", 0.1181, 0.4238, 0.4234], ["O", 0.4599, 0.877, 0.3243], ["O", 0.1625, 0.2268, 0.3126], ["N", 0.788, 0.1942, 0.0609], ["O", 0.9638, 0.2188, 0.8719], ["O", 0.6893, 0.0928, 0.7888], ["N", 0.5694, 0.0639, 0.4567], ["O", 0.31, 0.0129, 0.2162], ["N", 0.3227, 0.5585, 0.8315], ["O", 0.9043, 0.5781, 0.9265], ["O", 0.1432, 0.6036, 0.5625], ["O", 0.3526, 0.5116, 0.0767], ["Zr", 0.2768, 0.398, 0.941], ["N", 0.7499, 0.7533, 0.9318], ["O", 0.3839, 0.0015, 0.9728], ["Zr", 0.6135, 0.1671, 0.0944], ["Zr", 0.0981, 0.7535, 0.4296], ["O", 0.9059, 0.9464, 0.0069], ["O", 0.5142, 0.776, 0.8653], ["O", 0.2704, 0.1013, 0.4925], ["O", 0.6358, 0.9772, 0.0049], ["O", 0.0105, 0.2745, 0.1202], ["O", 0.5077, 0.1862, 0.6506], ["O", 0.1131, 0.4096, 0.9342], ["O", 0.3686, 0.7529, 0.1002], ["O", 0.9212, 0.355, 0.6925], ["O", 0.2767, 0.6872, 0.3934], ["O", 0.1365, 0.0764, 0.9934], ["Zr", 0.2358, 0.2844, 0.4729], ["Zr", 0.1166, 0.3955, 0.2335], ["O", 0.2833, 0.463, 0.2941], ["N", 0.8427, 0.4796, 0.5159], ["O", 0.0175, 0.9281, 0.448], ["N", 0.1097, 0.0224, 0.7296], ["Zr", 0.7909, 0.6631, 0.5025], ["O", 0.4031, 0.2503, 0.3671], ["Zr", 0.0117, 0.1808, 0.7052], ["Zr", 0.4582, 0.7302, 0.4312], ["Zr", 0.7292, 0.5528, 0.9651], ["Zn", 0.4064, 0.4966, 0.6886], ["N", 0.3556, 0.3968, 0.5503], ["O", 0.9507, 0.428, 0.2796], ["O", 0.5863, 0.9229, 0.6834], ["O", 0.7802, 0.9687, 0.4715], ["Zr", 0.048, 0.8624, 0.113], ["O", 0.6172, 0.8224, 0.1802], ["O", 0.9213, 0.7453, 0.5895], ["Zr", 0.1656, 0.6763, 0.7277], ["Zr", 0.6236, 0.5252, 0.2416], ["O", 0.2816, 0.8095, 0.7724]]}, "run_times": ["r²SCAN and HSE06 on the channel's crystal in our DFT code (8 atoms): 26 s on 16 vCPUs (Intel Xeon).", "melt, quench and vibrations of the glass with PET-MAD, 6 runs (109 atoms): 1,376 to 2,894 s each on 4 vCPUs (AMD EPYC, Intel Xeon).", "r²SCAN relaxation of the glass in our DFT code, 6 runs (109 atoms): 301 to 935 s each on 16 vCPUs (Intel Xeon).", "levels of the glass in our DFT code, once with HSE06 and twice with dielectric-dependent PBE0, 6 runs (109 atoms): 356 to 609 s each on 16 vCPUs (AMD EPYC, Intel Xeon).", "melt and quench of the insulator on the channel with PET-MAD, 10 runs (217 atoms): 584 to 1,209 s each on 16 vCPUs (AMD EPYC, Intel Xeon).", "r²SCAN relaxation of the stack in our DFT code, 10 runs (217 atoms): 123 to 539 s each on 16 vCPUs (Intel Xeon)."]}